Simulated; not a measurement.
{"formula": "AcRhRuO6", "space_group": "P312", "property": "plasma frequency and Fermi velocity", "method": {"name": "r²SCAN", "program": "The DFT code and BoltzTraP2 26.3.1", "known_error": "In our tests on 28 metals, its plasma frequencies missed the measured ones by 13% in the median and were mostly too high, most of all in the magnets Fe and FeSn, at 1.7 and 2.6 times the measured."}, "notes": ["BoltzTraP2 interpolated the bands from 1288 irreducible k-points. The sums over the Fermi surface are at 300 K, without spin–orbit coupling, averaged over magnetic domains. The plasma frequency is Drude's, unscreened. All electrons are taken to have one mean free path λ, which isn't calculated. Correlations that make electrons heavier are left out.", "These are the figures of the magnetic order that is given, and can change much with that order.", "The remaining notes are on the crystal's structure and ground state.", "Without a U, r²SCAN can turn an insulating oxide or halide with moments into a metal.", "The magnetic orders were compared without spin–orbit coupling, which is strong on Rh and Ru, and can change which is lowest.", "r²SCAN can give a metal moments that are too large, or that the real one lacks, and can choose the wrong order."], "caution": "Some of these results are doubtful; see the notes after them.", "structure": {"cell": {"a": 5.236, "c": 5.288}, "sites": [["Rh", "1a", 0, 0, 0], ["Ac", "1d", "1/3", "2/3", 0.5], ["Ru", "1e", "2/3", "1/3", 0], ["O", "6l", 0.3394, 0.0469, 0.7959]], "relaxed_in": "r²SCAN", "starting_structure": "a calculated one from the Alexandria database"}, "values": {"plasma_frequency_eV": 0.44, "rms_fermi_velocity_1e5_m_per_s": 0.94, "resistivity_times_mean_free_path_1e-16_ohm_m2": 263, "lowest_plasma_frequency_eV": 0.38, "highest_plasma_frequency_eV": 0.47, "resistivity_times_mean_free_path_along_best_axis_1e-16_ohm_m2": 234, "resistivity_times_mean_free_path_along_worst_axis_1e-16_ohm_m2": 349, "spin_polarisation_of_current_percent": 100}, "ground_state": {"method": "r²SCAN", "program": "dft", "energy_above_hull_meV_per_atom": 23, "magnetic_order": "ferrimagnetic", "kind_of_order_is_decided_in_this_method": false}, "notes_on_the_results": {"notes": ["The plasma frequency is 0.47 eV in the ab plane and 0.38 along c, with a root mean square of 0.44.", "The resistivity times λ is 234 × 10⁻¹⁶ Ω m² in the ab plane and 349 along c, with a harmonic mean of 263.", "The mean plasma frequency is 0.44 eV for the majority spin and 0.00 eV for the minority spin, which add in squares. In these sums the two spins have 0.12 and 0.00 states per eV and atom. With one relaxation time, the current's spin polarisation is 100%, in favour of the majority spin.", "In this method it has few carriers, whose number rests on a slight overlap of the bands, so these figures are only rough.", "The remaining notes are on the crystal's structure and ground state.", "The magnetic order is undecided, since the lowest states are too close to rank with confidence.", "A distortion to a lower symmetry strains the crystal by up to 1.2% and shifts atoms by up to 0.04 Å, which is averaged out in the structure that is given."]}, "run_times": {"this_property": ["r²SCAN single point with band energies, 6 runs (9 atoms, 720 k-points, spin-polarised): from 51 s (bands at 459 k-points) to 3.1 min (bands at 644 k-points) on 16 vCPUs, summing to 11 min.", "BoltzTraP2, band interpolation and Boltzmann transport, 3 runs (9 atoms, 4 bands): from 2 s (174 irreducible k-points) to 7 s (1,288 irreducible k-points) on 4 vCPUs (AMD EPYC), summing to 12 s.", "Together these used 3.1 vCPU-hours."]}}